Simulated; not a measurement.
{"title": "Selective deposition: Ru(tmm)(CO)₃ [tricarbonyl(trimethylenemethane)ruthenium] on a layer of the inhibitor SiMe₂(nOct)(NMe₂) [(dimethylamino)dimethyl(octyl)silane] on bare TiN(100)", "layer": {"each_molecule_binds_by": "SiMe₂(nOct)(NMe₂) → SiC₁₂H₂₈N* + ½ H₂", "molecules_in_the_full_cell": 2, "molecules_per_nm2": 1.1, "note": "The layer is taken as given here, whether or not it would form and last at a process's temperature."}, "notation": "A star marks what is bound to the surface, and an inhibitor's group is written as its formula in square brackets.", "series": [{"series": "Selective deposition: Ru(tmm)(CO)₃ [tricarbonyl(trimethylenemethane)ruthenium] on a layer of SiMe₂(nOct)(NMe₂) [(dimethylamino)dimethyl(octyl)silane] on each surface", "what_changes": "the surface"}, {"series": "Selective deposition: each precursor on a layer of SiMe₂(nOct)(NMe₂) [(dimethylamino)dimethyl(octyl)silane] on bare TiN(100)", "what_changes": "the precursor"}, {"series": "Selective deposition: Ru(tmm)(CO)₃ [tricarbonyl(trimethylenemethane)ruthenium] on a layer of each inhibitor on bare TiN(100)", "what_changes": "the inhibitor"}], "method": {"slab": "The slab was cut from the bulk crystal, with 4 atomic layers. The lowest 2 are held at the bulk's places. Its pattern was then repeated in a wider cell. Learned potentials proposed the layer's packing. For this record DFT relaxed all but the 80 held atoms of the slab's 244 (Ti₈₀Si₂C₂₄H₅₆N₈₂), in a periodic cell of 13.36 by 13.36 Å at 90° (1.78 nm²) that is 30 Å high. Those atoms and that height are the full layer's.", "dft": "Plane-wave PAW DFT, with a cutoff of 540 eV (around which the plane waves fade out), a 2×2 mesh of k-points shifted from Γ by 0.5 and 0.5 of a step, Gaussian smearing of 0.2 eV and a dipole correction. Each gas is one molecule in a box, at the same cutoff. Structures were converged on r²SCAN+rVV10's own forces, to 0.05 eV/Å, or at worst 0.1, unless a doubt says otherwise, by our optimiser, in which a learned potential only chooses the next point. Each energy is then a single point with a search for lower electronic states, magnetic ones included. The values in optB88-vdW and rev-vdW-DF2 are such single points on r²SCAN+rVV10's structures, and not those methods' own minima or saddles.", "search": "The structures were proposed by the potential PET-MAD (PET-MAD-S 1.6, learned from r²SCAN without spin), with D3(BJ) added. For binding, the whole precursor was dropped on the layer from up to 40 starts, and the lowest were briefly annealed with the layer. A reaction's own start counts as bound too, unless the potential's way in to it has a hump that would hinder it. A lower start behind such a hump is noted, or listed as a reaction if it binds by over 1.8 eV. Each search's energies count from the lowest, in DFT, of a few forms of the layer alone, among them any lower one that it had itself made. These reactions were searched, unless a note says otherwise: the sort that is fastest on the clean face and up to two others, at the roomiest places that the layer leaves, and the likeliest of a few sorts of attack on the inhibitor. For each, the precursor was lowered into the layer from up to 40 starts, held with its bonds half made, and annealed. The lowest structures were climbed to saddles, or scanned along those bonds. Where the top was low, the precursor was also drawn back out by stages, to look for a higher point on its way in. DFT then converged the best path's top and its products, but didn't follow the path between them. A saddle has a negative curvature in DFT along the reacting bonds, and may have soft unstable motions besides. Where none was reached, the top is a structure that springs held, without the springs' energy, which can lie above or below the true saddle. Where the way in has a top too, the values are for the one whose free energy at 500 K is estimated to be higher, and each rate takes whichever is higher by its own method and temperature. A second learned potential also annealed some of the best structures, and its structure is used where DFT found that clearly lower. A lower pose or path, or another reaction altogether, may exist.", "warnings": "The optimiser's points go through the program's interface for dynamics, which can warn of a trajectory's energy whenever the search jumps to an unrelated structure. A real change of electronic state at a given structure shows against its single point, and is then listed as a doubt.", "states": "All of these are r²SCAN+rVV10's, unless a key names another method. An atom's number is its place in the cell, and a bonded neighbour is any atom within about 1.3 times the sum of the covalent radii, which at a saddle can be a mere contact. Energies count from the surface before the step, with any arriving gas far away. The dipole is the whole cell's, and is positive where its positive end is on top. The room above a site is the mean distance to the inhibitors' nearest heavy atom from points 1.5, 3 and 4.5 Å above it, each counted up to 6 Å. Positions are those of the precursor and the atoms that hold it, with the vacuum along +z.", "rates": "Rates are by transition-state theory, from each named method's energies on r²SCAN+rVV10's structures, with a value for each temperature. The spread is the range of the methods' logarithms. rev-vdW-DF2 and optB88-vdW are close kin, so their agreement shows little. Gases are ideal, with their translation, rigid rotation, symmetry number and spin. Estimated vibrations come from a rule of ours, which turns a gas's rigid motions into soft vibrations and is fitted to calculated ones, so their prefactors are only typical ones. On 919 calculated states, most of them outside that fit, it misses the free energy's thermal part by 12% on average (about 13-fold in a rate at 280 °C), and by far more with bulky ligands, so it's shifted to match a like calculated state where there is one. For a bulky precursor that is bonded or reacting on an insulator's layer, that shift instead comes from fits of ours to how tightly its structure is held, made on about 4,000 calculated states. With each face left out in turn, they miss those states' thermal part by 5% on average (about threefold in a rate at 250 °C). They're less sure in the most crowded states, and at a top that is no saddle. On a conductor's layer the same fits are used, and are less sure, since they were made on insulators. They're corrected there by half of their mean miss on the clean face, for that precursor or else for others. Every site is taken to cover 0.2 nm², to match the calculated one, to ignore its neighbours and to trap each molecule that strikes it while it's empty. Desorption follows from that by detailed balance. “At once” marks a constant over kT/h, about 10¹³ s⁻¹, where this theory fails and no spread is given. A reaction's rate is how fast an unreacted site is converted for good, if that were its only reaction. A product can fall back until its by-product leaves, or until a further step uses it up, which is assumed to take a second. Only the time that a site spends unreacted is counted, so a rate can exceed that step's. The rate includes the wait for a molecule, so it can't exceed the collisions, and methods that all reach that limit may still differ on the barrier. Tunnelling, other conformers and a weakly bound molecule's free gliding are left out, so the spread isn't the whole error. These are single steps on an ideal face, and not rates of growth."}, "known_errors": ["This method's transition states missed our check against measurements: r²SCAN+rVV10 put 18 of 19, mostly of small molecules on silicon and metals, lower against the gas than experiments do, and was off by 0.38 eV on average (76% of their mean size, or 3.7 decades in a rate at 250 °C), and rev-vdW-DF2 by 0.30 eV (59%). A second check judged r²SCAN+rVV10's mean errors by pass marks that we fixed beforehand. Its measurements are mostly of small molecules, and its desorptions mostly of weakly bound ones, near 200 K. The 55 free-energy barriers to desorption from metals were 22% off, mostly too high, which passes, but is no better than guessing one value for all (rev-vdW-DF2 was 30% off, mostly too low, and misses). Without Au and Ag r²SCAN+rVV10's error is 32%, which would miss. The 31 on bare oxides and graphite were 18% off, which passes (rev-vdW-DF2 was 29% off, and misses). The 20 prefactors of desorption were 1.5 decades off, mostly too high, which only just passes, but is no better than guessing one value for all. The 16 free-energy barriers to a first reaction on metals were 26% off, mostly too low, which misses (rev-vdW-DF2 was 26% off, mostly too low, and misses). The 14 free-energy barriers to a layer's decomposition on metals were 51% off, mostly too high, which misses, and is no better than guessing one value for all (rev-vdW-DF2 was 50% off, and misses). The worst was four times too high, in a perfect layer that left its fragments no free site, and 3 more layers gave no value. The 10 chances that a precursor reacts at a collision were 4.2 decades off, too high in 8, which misses, and is no better than guessing one value for all (rev-vdW-DF2 was 4.0 decades off, too high in 8, and misses). About half of those references are our estimates from the dose that saturates a face, whereas the calculation is for its best site. The 12 chances that H₂ or CH₄ reacts at a collision with a metal were 1.6 decades off, too high in 12, which passes (rev-vdW-DF2 was 1.0 decades off, too high in 10, and passes). The 43 full layers' densities were 27% off, which misses. On metals the outcome was right for 42 of 43 molecules that react on heating, and 18 of 27 that leave whole, which misses. Another 5 of its slowest cases hadn't ended. No rate was checked for a precursor of Mo, Ru or Hf, on a native oxide, or for any precursor on a layer.", "The layer is one packing in a small periodic cell, on an ideal slab, and a missing molecule repeats in every cell. A real layer has a range of gaps, and boundaries and dirt, and can spread aside to make room. A co-reactant can also change it, as by hydrolysing a silane's remaining ligands. So these numbers don't say whether a real film grows. No barrier in a layer has been checked against a measurement.", "Forty cases on layers were searched again, from another seed and with twice the effort. In r²SCAN+rVV10, 76 bound states moved by 0.06 eV on average (5% of the binding), and three were lower by 0.2 to 0.9 eV. 126 reactions' tops moved by 0.15 eV (13% of their mean distance from the gas's level): 12 were lower by 0.2 to 1.3 eV, and 14 higher by 0.2 to 1.0. So the fastest rate at 250 °C moved over a hundredfold on 17 of 75 faces. Both searches share their potentials and their rules for sites, and can miss the same path.", "Outside the rates, energies are electronic ones, extrapolated to no smearing, with no zero-point, thermal or entropy terms and no spin–orbit coupling. They hold for this slab and coverage, and the slab's size wasn't varied for this case.", "These are calculated steps on ideal slabs, and no forecast of whether or where a film grows, even where the methods agree. A rule that we built on such steps called 22 of 50 published cases of selective deposition rightly (44%), where always saying “no selectivity” gets 25."], "on_the_full_layer": {"the_layer_alone": {"room_above_the_roomiest_site_Å": 2.9, "work_function_eV": 2.46, "dipole_e_Å": 0.06}, "binding": {"value": {"quantity": "adsorption energy of the whole precursor, which is negative where it binds", "eV": {"r²SCAN+rVV10": -0.58, "optB88-vdW": -0.68, "rev-vdW-DF2": -0.43}, "agreement": "The slab's 3 methods with dispersion agree on the sign, and span 0.25 eV, or 43% of r²SCAN+rVV10's value."}, "held_by": "no bond or hydrogen bond, going by distances", "shortest_distances_Å": {"its C to an inhibitor's H": 2.57}, "height_of_its_Ru_above_the_undisturbed_layer's_highest_heavy_atom_Å": 1.5, "bader_charge_of_the_bound_molecule_e": -0.02}, "reactions": [{"sort": "scission of its Ru–CO bond", "equation": "Ru(tmm)(CO)₃ → Ru(tmm)(CO)₂* + CO*"}], "not_searched": ["No attack on the inhibitor was searched, since none of the usual sorts suits it and this precursor.", "The clean face's reaction Ru(tmm)(CO)₃ → C₇H₅O₃Ru* + H*, by C–H scission, with the H going to the face's N wasn't searched here.", "The clean face's reaction Ru(tmm)(CO)₃ → RuC₇H₆O₃*, with new covalent bonds wasn't searched here."], "rates": {"celsius": [150, 250, 350], "gas_pressure_Pa": 10, "log10_collisions_with_a_site_per_second": [4.2, 4.2, 4.1], "the_whole_molecule": {"vibrations": "estimated", "entropy_of_adsorption_J_per_mol_K_at_250_C_and_1_bar": -184, "desorption": {"log10_rate_constant_per_second": {"r²SCAN+rVV10": [12.0, "at once", "at once"], "rev-vdW-DF2": ["at once", "at once", "at once"], "optB88-vdW": [10.8, 12.1, 13.0]}}, "log10_share_of_sites_taken_if_it_did_not_react": {"r²SCAN+rVV10": [-7.8, -8.9, -9.6], "rev-vdW-DF2": [-9.6, -10.3, -10.9], "optB88-vdW": [-6.6, -8.0, -8.8], "spread": [3.0, 2.3, 2.1]}}, "reactions": [{"equation": "Ru(tmm)(CO)₃ → Ru(tmm)(CO)₂* + CO*"}]}}, "on_the_layer_with_one_molecule_missing": {"doubts": ["Some of these results are doubtful; see the notes after them."], "the_layer_alone": {"room_above_the_roomiest_site_Å": 5.1, "work_function_eV": 2.56, "dipole_e_Å": -0.02}, "binding": {"doubts": ["Some of these results are doubtful; see the notes after them."], "value": {"quantity": "adsorption energy of the whole precursor, which is negative where it binds", "eV": {"r²SCAN+rVV10": -1.71, "optB88-vdW": -1.52, "rev-vdW-DF2": -1.2}, "agreement": "The slab's 3 methods with dispersion agree on the sign, and span 0.51 eV, or 30% of r²SCAN+rVV10's value."}, "held_by": "bonding of its C to the face's Ti and bonding of its O to the face's Ti", "shortest_distances_Å": {"its O to the face's Ti": 2.17, "its C to the face's Ti": 2.12}, "height_of_its_Ru_above_the_undisturbed_layer's_highest_heavy_atom_Å": -1.7, "bader_charge_of_the_bound_molecule_e": -1.23, "notes": ["optB88-vdW's values are less sure, since the program warned of the bound precursor and the layer alone (density in vacuum).", "rev-vdW-DF2's values are less sure, since the program warned of the bound precursor and the layer alone (density in vacuum)."], "notes_on_the_results": {"doubts": ["The program warned of the electronic state or energy of the bound precursor (density in vacuum)."]}}, "reactions": [{"sort": "scission of its Ru–CO bond", "equation": "Ru(tmm)(CO)₃ → Ru(tmm)(CO)₂* + CO*", "outcome": "Its products didn't keep their bonds as DFT relaxed them."}], "not_searched": ["No further reaction was searched, since in the learned potential the precursor reacts freely with the face itself."], "rates": {"celsius": [150, 250, 350], "gas_pressure_Pa": 10, "log10_collisions_with_a_site_per_second": [4.2, 4.2, 4.1], "the_whole_molecule": {"vibrations": "estimated", "entropy_of_adsorption_J_per_mol_K_at_250_C_and_1_bar": -206, "desorption": {"log10_prefactor_per_second_at_250_C": 18.7, "arrhenius_activation_energy_eV_at_250_C": {"r²SCAN+rVV10": 1.63, "rev-vdW-DF2": 1.12, "optB88-vdW": 1.44}, "log10_rate_constant_per_second": {"r²SCAN+rVV10": [-0.8, 3.0, 5.5], "rev-vdW-DF2": [5.4, 7.9, 9.6], "optB88-vdW": [1.5, 4.8, 7.0], "spread": [6.2, 4.9, 4.1]}}, "log10_share_of_sites_taken_if_it_did_not_react": {"r²SCAN+rVV10": [0.0, 0.0, -1.4], "rev-vdW-DF2": [-1.2, -3.8, -5.5], "optB88-vdW": [0.0, -0.8, -2.9], "spread": [1.2, 3.8, 4.1]}}}, "notes_on_the_results": {"doubts": ["The program warned of the electronic state or energy of the layer alone (density in vacuum).", "No reaction with lasting products was found, which doesn't show that there is none."]}}, "run_times": ["annealing of the layer with the learned potential PET-MAD and D3(BJ), 2 runs (202 to 244 atoms): 452 to 1,343 s each on 16 vCPUs (AMD EPYC, Intel Xeon).", "search for the precursor's poses on the layer with the learned potential PET-MAD and D3(BJ), 2 runs (219 to 261 atoms): 962 to 1,649 s each on 16 vCPUs (AMD EPYC, Intel Xeon).", "search for the precursor's reaction in the layer with the learned potential PET-MAD and D3(BJ), 2 runs (219 to 261 atoms): 3,150 to 12,783 s each on 16 vCPUs (AMD EPYC, Intel Xeon).", "r²SCAN+rVV10 relaxation of a molecule in the DFT code, with the learned potential PET-MAD choosing the steps (17 atoms): 42 s on 8 vCPUs (AMD EPYC).", "r²SCAN+rVV10 single point of a molecule in the DFT code, with a search for lower electronic states (17 atoms): 45 s on 8 vCPUs (AMD EPYC).", "r²SCAN+rVV10 relaxation, with the learned potential PET-MAD choosing the steps, 4 runs (261 atoms): 280 to 1,158 s each on 32 vCPUs (AMD EPYC, Intel Xeon).", "anneals by molecular dynamics, and relaxations with a learned potential, and not DFT, 6 runs (219 to 261 atoms): 124 to 159 s each on one shared H100.", "r²SCAN+rVV10 relaxation, with the learned potential PET-MAD choosing the steps, 8 runs (202 to 244 atoms): 116 to 3,416 s each on 16 vCPUs (AMD EPYC, Intel Xeon).", "a run of the DFT code that needed more memory, 2 runs (219 to 244 atoms): 972 to 1,342 s each on 16 vCPUs (AMD EPYC).", "r²SCAN+rVV10 single point, with a search for lower electronic states, 6 runs (219 to 261 atoms): 505 to 1,936 s each on 32 vCPUs (AMD EPYC, Intel Xeon).", "r²SCAN+rVV10 search for a saddle in the DFT code, with the learned potential PET-MAD choosing the steps, 2 runs (261 atoms): 2,446 to 2,722 s each on 32 vCPUs (Intel Xeon).", "r²SCAN+rVV10 held relaxation, with the learned potential PET-MAD choosing the steps (261 atoms): 971 s on 32 vCPUs (Intel Xeon).", "rev-vdW-DF2 single point, with a search for lower electronic states, 5 runs (202 to 244 atoms): 318 to 1,333 s each on 16 vCPUs (AMD EPYC, Intel Xeon).", "optB88-vdW single point, with a search for lower electronic states, 5 runs (202 to 244 atoms): 424 to 2,962 s each on 16 vCPUs (AMD EPYC, Intel Xeon).", "rev-vdW-DF2 single point of a molecule in the DFT code, with a search for lower electronic states (17 atoms): 36 s on 8 vCPUs (AMD EPYC).", "optB88-vdW single point of a molecule in the DFT code, with a search for lower electronic states (17 atoms): 38 s on 8 vCPUs (AMD EPYC).", "rev-vdW-DF2 single point, with a search for lower electronic states, 4 runs (261 atoms): 220 to 590 s each on 32 vCPUs (AMD EPYC, Intel Xeon).", "optB88-vdW single point, with a search for lower electronic states, 4 runs (261 atoms): 460 to 1,290 s each on 32 vCPUs (Intel Xeon).", "r²SCAN+rVV10 single point, with a search for lower electronic states, 3 runs (202 to 219 atoms): 1,105 to 3,409 s each on 16 vCPUs (AMD EPYC, Intel Xeon).", "r²SCAN+rVV10 search for a saddle in the DFT code, with the learned potential PET-MAD choosing the steps, 2 runs (219 atoms): 1,757 to 3,899 s each on 16 vCPUs (AMD EPYC, Intel Xeon)."]}